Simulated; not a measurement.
{"reaction": "Bi(vinyl)3 → Bi(vinyl)2 + vinyl", "what": "Loss of vinyl from trivinylbismuth as a radical, in the gas", "ligands": {"vinyl": "vinyl"}, "about": "Each species is calculated as one uncharged molecule in vacuum, in its lowest form found, whatever its form in a real solid, liquid or vapour. Molecules are chosen to fill series, and some have never been made.", "series": ["Loss of vinyl from M(vinyl)3 as a radical, in the gas", "Loss of X from BiX3 as a radical, in the gas", "Loss of vinyl from Bi(vinyl)Z2 as a radical, in the gas"], "method": {"program": "The DFT code, in Gaussian basis sets, with all electrons and scalar relativity (X2C).", "structures": "Shapes, conformers and spins were searched with the learned potential OrbMol-v2. The lowest few of each spin were then relaxed in PBE0-D3(BJ), which also gave the harmonic vibrations. That used x2c-TZVPPall on C and H, and the energies' basis on other atoms.", "energies": "Single points on those structures, each with a search for lower electronic states, in x2c-TZVPPall (quadruple zeta from K on) with added diffuse functions, and with no counterpoise correction. Open shells are unrestricted, and so is a singlet where that lowers it. Each species has the spin that is lowest in ωB97M-V, which is the main method. ωB97M(2) is a double hybrid.", "CCSD(T)": "On restricted Hartree–Fock orbitals, in x2c-TZVPPall, plus MP2's change on going to x2c-QZVPPall with added diffuse functions. Hf to Hg instead have cc-pwCVTZ-PP and cc-pwCVQZ-PP, with core potentials. The valence is correlated, with any shells just under it, and the rest is frozen. It isn't extrapolated to a complete basis.", "thermal_terms": "An ideal gas at 1 bar, of rigid rotors with PBE0-D3(BJ)'s unscaled harmonic vibrations. The entropy of modes under about 100 cm⁻¹ is damped by Grimme's formula. Only one conformer counts, so entropies and free energies of floppy molecules are rough. All the methods share these terms, and the spin–orbit shift.", "charges_and_bond_orders": "Intrinsic charges and spin populations come from the DFT code's own form of intrinsic atomic orbitals, and bond orders are Wiberg–Mayer indices in similar orbitals.", "spin_orbit_coupling": "Its shift is that of self-consistent two-component PBE0, in a triple-zeta basis with spin–orbit core potentials on heavy atoms. A light degenerate radical has its first-order lowering instead, and a free F, Cl or Br atom has its hydride's shift plus that lowering (an atom's from the DFT code's built-in PBE atom)."}, "check_against_measurements": "This reaction counts as unchecked, as the check had too few cases like it. On 36 measured main-group bond enthalpies (nearly all to H, halogens or alkyls, and none of them to Ga or In), ωB97M-V is off by a mean of 10 kJ/mol (3.1%), and passes the marks that were set beforehand.", "check_of_the_search": "Of 139 random reactions that were searched again, with 2.5 times the effort and other random starts, 0 of 263 species and 2 of 32 saddles came out over 4 kJ/mol lower. The largest fall in a barrier was 41 kJ/mol (13%). The reaction enthalpies moved by a mean of 0.1 kJ/mol (0.04%). That leaves out 1 whose repeat hadn't ended.", "products_less_reactants": {"enthalpy_at_298_K_kJ_per_mol": {"ωB97M-V": 234.1, "PBE0-D3(BJ)": 227.5, "r²SCAN-D4": 208.3, "ωB97M(2)": 241.6, "CCSD(T)": 238.0}, "agreement": "The 5 values agree on its sign. They span 33 kJ/mol, or 14% of ωB97M-V's.", "its_parts_kJ_per_mol": {"ωB97M-V electronic energy": 255.0, "spin–orbit shift": -7.8, "PBE0-D3(BJ) zero-point energy": -16.1, "heating to 298 K": 3.0}, "PBE0-D3(BJ)_entropy_at_298_K_J_per_mol_K": 184, "ωB97M-V_Gibbs_energy_at_1_bar_kJ_per_mol": {"298 K": 179, "500 K": 142, "700 K": 105}, "D3(BJ)_dispersion's_part_of_PBE0's_value_kJ_per_mol": 15.7}, "the_broken_bond_in_PBE0-D3(BJ)": {"ligand": "vinyl", "distances_Å": {"Bi–C": 2.235}, "bond_order": 0.91, "relaxed_force_constant_N_per_m": 187, "ligand's_intrinsic_charge_e": -0.24, "ligand's_Bader_charge_e": -0.34, "electronic_energy_to_part_the_unrelaxed_fragments_kJ_per_mol": 272, "their_relaxation_afterwards_kJ_per_mol": {"the rest": -8, "the ligand": -15}}, "ceilings_on_the_rate": {"method": "A rough ceiling, as no path was searched: the equilibrium constant, times the rate at which the two products would rejoin if every collision of hard spheres 5 Å across did so, and at most kT/h. A barrier to rejoining, a change of spin or the need to line up makes the real rate lower, perhaps by powers of ten. It's the forward rate alone, in the high-pressure limit, so a small molecule at a reactor's pressure can be far slower, and a surface far faster. The rates aren't checked against measurements, and an error of 10 kJ/mol changes one 8-fold at 300 °C. The methods share their entropies, whose error can be tenfold too, and isn't in the spread.", "200 °C": {"log10_of_the_rate_per_s": {"ωB97M-V": -6.3, "PBE0-D3(BJ)": -5.6, "r²SCAN-D4": -3.5, "ωB97M(2)": -7.1, "CCSD(T)": -6.7}, "spread_across_methods_in_powers_of_ten": 3.7, "in_ωB97M-V": {"set_by": "the products' parting", "ΔH_kJ_per_mol": 233, "log10_of_the_prefactor_of_exp(−ΔH/RT)_per_s": 19.4}}, "300 °C": {"log10_of_the_rate_per_s": {"ωB97M-V": -1.8, "PBE0-D3(BJ)": -1.2, "r²SCAN-D4": 0.5, "ωB97M(2)": -2.5, "CCSD(T)": -2.2}, "spread_across_methods_in_powers_of_ten": 3.0, "in_ωB97M-V": {"set_by": "the products' parting", "ΔH_kJ_per_mol": 232, "log10_of_the_prefactor_of_exp(−ΔH/RT)_per_s": 19.3}}, "400 °C": {"log10_of_the_rate_per_s": {"ωB97M-V": 1.3, "PBE0-D3(BJ)": 1.8, "r²SCAN-D4": 3.3, "ωB97M(2)": 0.7, "CCSD(T)": 1.0}, "spread_across_methods_in_powers_of_ten": 2.6, "in_ωB97M-V": {"set_by": "the products' parting", "ΔH_kJ_per_mol": 231, "log10_of_the_prefactor_of_exp(−ΔH/RT)_per_s": 19.2}}}, "species": [{"species": "Bi(vinyl)3", "name": "trivinylbismuth", "formula": "C6H9Bi", "spin": "singlet", "starts_relaxed": {"by the learned potential": 68, "by DFT, until clearly higher": 3}, "in_PBE0-D3(BJ)": {"bonds_to_the_centre": [{"ligand": "vinyl", "count": 3, "distances_Å": {"Bi–C": 2.235}, "bond_order": 0.91, "relaxed_force_constant_N_per_m": 187, "ligand's_intrinsic_charge_e": -0.24}], "angles_degrees": {"C–Bi–C": [94]}, "centre's_charge_e": {"intrinsic": 0.72, "Bader": 1.01}, "dipole_moment_D": 0.02, "highest_filled_level_eV": -6.74, "orbital_gap_eV": 6.2, "zero_point_energy_kJ_per_mol": 328.1, "entropy_at_298_K_J_per_mol_K": 416, "strongest_harmonic_infrared_bands_[cm⁻¹,km/mol]": [[463, 69], [991, 61], [1035, 56], [1255, 84], [3147, 57]], "atoms_Å": "Bi 0.000 0.000 0.000; C 1.597 1.387 2.373; C 0.497 0.721 2.056; H 1.781 1.736 3.387; H 2.364 1.612 1.637; H -0.249 0.516 2.821; C 2.938 0.545 -1.085; C 1.720 1.051 -0.965; H 3.736 1.090 -1.585; H 3.194 -0.433 -0.689; H 1.501 2.034 -1.375; C 1.860 -2.243 1.271; C 1.095 -1.934 0.234; H 2.353 -3.210 1.347; H 2.030 -1.547 2.086; H 0.947 -2.660 -0.562"}}, {"species": "Bi(vinyl)2", "name": "divinylbismuth", "formula": "C4H6Bi", "spin": "doublet", "⟨S²⟩_in_ωB97M-V": 0.762, "starts_relaxed": {"by the learned potential": 32, "by DFT, until clearly higher": 3}, "in_PBE0-D3(BJ)": {"bonds_to_the_centre": [{"ligand": "vinyl", "count": 2, "distances_Å": {"Bi–C": 2.206}, "bond_order": 0.99, "relaxed_force_constant_N_per_m": 197, "ligand's_intrinsic_charge_e": -0.25}], "angles_degrees": {"C–Bi–C": [93]}, "centre's_charge_e": {"intrinsic": 0.49, "Bader": 0.71}, "centre's_intrinsic_spin_population": 0.9, "dipole_moment_D": 0.08, "highest_filled_level_eV": -5.3, "orbital_gap_eV": 2.65, "zero_point_energy_kJ_per_mol": 215.8, "entropy_at_298_K_J_per_mol_K": 366, "strongest_harmonic_infrared_bands_[cm⁻¹,km/mol]": [[444, 31], [960, 57], [1021, 40], [1241, 26], [3118, 40]], "atoms_Å": "Bi 0.000 0.000 0.000; C -1.812 2.248 -1.249; C -0.875 1.997 -0.338; H -2.223 3.244 -1.390; H -2.215 1.475 -1.897; H -0.505 2.808 0.286; C 2.176 -0.054 2.270; C 1.328 0.727 1.605; H 2.817 0.335 3.057; H 2.271 -1.117 2.065; H 1.272 1.785 1.850"}}, {"species": "vinyl", "name": "vinyl radical", "formula": "C2H3", "smiles": "[CH]=C", "spin": "doublet", "⟨S²⟩_in_ωB97M-V": 0.762}], "run_times": ["search over shapes, conformers and spins, with the learned potential OrbMol-v2, 3 runs (5 to 16 atoms): 14 to 251 s each on 4 vCPUs (AMD EPYC).", "PBE0-D3(BJ) relaxations and vibrations, in the DFT code (16 atoms): 539 s on 8 vCPUs (AMD EPYC).", "single points in four functionals, with PBE0's charges and bond orders, in the DFT code (16 atoms): 153 s on 8 vCPUs (AMD EPYC).", "PBE0-D3(BJ) relaxations and vibrations, in the DFT code, 2 runs (5 to 11 atoms): 19 to 922 s each on 4 vCPUs (AMD EPYC).", "single points in four functionals, with PBE0's charges and bond orders, in the DFT code, 2 runs (5 to 11 atoms): 16 to 121 s each on 4 vCPUs (AMD EPYC).", "PBE0 single points without and with spin–orbit coupling, in the DFT code (16 atoms): 13 s on 8 vCPUs (AMD EPYC).", "CCSD(T) in a triple-zeta basis, and MP2 in a quadruple-zeta one, in the DFT code, 2 runs (11 to 16 atoms): 253 to 271 s each on 16 vCPUs (AMD EPYC).", "PBE0 single points without and with spin–orbit coupling, in the DFT code, 2 runs (5 to 11 atoms): 5 to 40 s each on 4 vCPUs (AMD EPYC).", "CCSD(T) in a triple-zeta basis, and MP2 in a quadruple-zeta one, in the DFT code (5 atoms): 8 s on 4 vCPUs (AMD EPYC).", "PBE0-D3(BJ) single points of the two unrelaxed fragments, in the DFT code (11 atoms): 10 s on 4 vCPUs (AMD EPYC)."]}